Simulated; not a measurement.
{"material": "amorphous SiO₂/largely crystalline HfO₂ with an oxide layer of 75% Ce and 25% Eu", "family": "dipole layers between amorphous silica and largely crystalline hafnia", "design": {"dopant": "Eu", "codopant": "Ce", "share": 75}, "added_cations_1e14_per_cm2": {"Ce": 5.44, "Eu": 1.81}, "method": "Learned potentials made this structure. NEP89 quenched the two films, and PET-MAD relaxed them, and then, with every mass set to 25 u, melted the middle of the stack at 5000 K, held it at 3200 K for 4.5 ps, cooled it to 1400 K in 9 ps and then to 100 K, and relaxed it. r²SCAN in VASP at 420 eV (PAW, Γ point, dipole correction) then relaxed it for up to 12 steps, towards 0.12 eV/Å. Atoms tagged 0 stayed where the potentials put them, and those tagged 2 moved as one body. A threshold shift is the vacuum step of a blank, which is the same stack with a layer of HfO₂, less this stack's. The learned potential is poor for open 4f shells, so it melted Y in place of Eu, and only the DFT relaxation tells the two apart. There Eu is trivalent, with its 4f electrons held in the core, so their levels are left out of the gap. Our DFT code has no PAW file of Eu, Gd or Yb with 4f in the core, so VASP calculated these cells. The undoped ones are our DFT code's.", "check_against_measurements": "This method missed its check: for six elements, differences between mean shifts were 0.32 V off, where 0.25 was allowed and predicting no change gives 0.44. That supports a large change's direction, and not its size. The other quantities are unchecked. No measured shift was compared for Ce. No measured shift was compared for Eu.", "limits": "There is no silicon channel, gate metal or fixed charge, and the layer was put at the interface by hand. The potentials have no explicit long-range electrostatics. PET-MAD's energies favour large dipoles more than r²SCAN's do, so it probably exaggerates differences between layers. The slab's free faces can set its gap. The melt's height is fixed by an assumed volume for each oxide, which the added thickness mostly repeats.", "note": "This is one small glass. Its step scatters from glass to glass by 0.6 to 1.2 V, depending on the layer, so only the mean of many is a prediction. A state's shares are of its weight inside VASP's PAW spheres, and another division would give other shares.", "zero_of_the_shifts": "The blank only adds HfO₂ to HfO₂, which should shift nothing, yet its vacuum step lies 0.26 ± 0.05 V from that of the stack with no layer, for an unknown cause. So the zero of these shifts is unsure by about that much, and those from the blank were mostly more negative than the measured ones.", "threshold_shift_of_all_cells_V": {"mean": -0.483, "standard_error": 0.062, "cells": 123, "mean_from_the_stack_with_no_layer": -0.203}, "r2SCAN": {"vacuum_step_hafnia_less_silica_eV": -0.874, "slab_gap_eV": 1.397, "highest_filled_state_shares": {"O": 0.92, "Si": 0.0, "Hf": 0.06, "Eu": 0.01, "Ce": 0.01}, "lowest_empty_state_shares": {"O": 0.03, "Si": 0.0, "Hf": 0.01, "Eu": 0.0, "Ce": 0.97}, "threshold_shift_V": -0.229, "largest_force_left_eV_per_angstrom": 0.209, "dopants": {"Ce": {"effective_coordination_number": 4.9, "oxygen_bond_angstrom": 2.217, "share_of_its_oxygens_on_Si": 0.16, "share_of_its_oxygens_on_Hf": 0.72}, "Eu": {"effective_coordination_number": 6.33, "oxygen_bond_angstrom": 2.327, "share_of_its_oxygens_on_Si": 0.18, "share_of_its_oxygens_on_Hf": 0.73}}, "Si_O_Si_bridges": 45, "oxygens_on_one_Si": 6, "O_O_bonds": 0}, "structure_from_the_learned_potentials": {"cell_angstrom": [10.5, 10.5, 29.0], "elements": "O Si O Si O O Si Si O Si O Si O O O O Si O O O O Si Si O O O Si O O O O O Si O O O O Si O O O O Si O O Si Si Si O O O Si O O Si O O O O O O Si Si O O O O O Si Si Si Si O O O O O Hf O Hf O Hf O O O O Hf O O O Hf O O O Hf Hf O O O O O Hf O O O Hf O O O O O Hf Hf Hf Hf Hf Hf O O Hf O O O O Hf Hf O Hf O O Hf O Hf O O O O Hf Hf Hf O O O O O O Eu O O O Ce O O Ce O O Ce Ce Eu O O O Ce O Ce O O", "tags": "11000111100000111010100001100110101010001001010000001100100111111111110012121112111122121221121111122122122212211212212221221212222211112212121111111111111111111111111", "positions_angstrom": [[0.14, 8.951, 12.011], [7.074, 1.879, 12.434], [5.775, 4.204, 5.372], [0.482, 7.724, 6.015], [7.397, 4.171, 7.382], [2.742, 3.834, 9.875], [5.831, 0.829, 10.005], [3.125, 8.845, 13.816], [6.678, 5.864, 13.178], [7.151, 4.893, 5.935], [1.87, 5.605, 8.251], [2.647, 4.184, 8.261], [4.549, 8.046, 6.273], [10.038, 4.964, 7.247], [6.582, 2.171, 9.362], [6.907, 5.289, 10.416], [6.453, 6.641, 9.64], [0.224, 9.252, 5.471], [7.749, 7.593, 9.384], [6.677, 8.81, 7.386], [5.832, 1.176, 11.601], [1.114, 0.074, 5.924], [10.056, 5.0, 5.616], [2.691, 8.866, 8.176], [0.391, 0.531, 7.292], [1.141, 5.145, 11.676], [2.672, 4.587, 11.348], [0.072, 7.45, 7.591], [1.223, 1.496, 5.142], [10.105, 5.768, 9.702], [2.405, 9.958, 12.853], [8.544, 4.627, 5.111], [3.094, 9.636, 9.573], [0.797, 4.043, 5.135], [3.067, 3.747, 12.652], [3.434, 2.932, 5.426], [6.848, 10.099, 9.735], [5.918, 7.465, 6.904], [4.088, 4.281, 7.526], [10.306, 6.548, 5.133], [10.081, 8.048, 15.41], [8.363, 1.619, 7.477], [0.286, 5.98, 8.271], [9.919, 3.322, 10.886], [2.669, 10.062, 5.977], [7.338, 5.041, 11.994], [9.507, 0.617, 8.099], [7.537, 9.067, 8.732], [5.611, 6.534, 8.196], [2.092, 7.518, 5.963], [8.942, 9.605, 8.204], [4.738, 3.371, 6.329], [8.437, 1.301, 11.793], [9.839, 1.139, 9.578], [7.131, 2.637, 7.866], [1.788, 3.089, 7.389], [8.992, 5.46, 12.044], [5.706, 2.26, 7.1], [6.842, 6.506, 5.967], [4.214, 7.978, 12.919], [4.355, 0.229, 9.529], [9.806, 1.714, 11.068], [4.188, 7.392, 11.421], [5.641, 7.463, 10.758], [3.629, 5.892, 11.288], [3.304, 8.377, 10.542], [4.071, 9.66, 14.835], [1.806, 10.332, 10.253], [1.203, 10.148, 11.778], [10.178, 4.889, 11.053], [1.808, 2.898, 5.751], [3.081, 8.616, 6.611], [2.162, 2.655, 19.733], [2.086, 9.009, 23.885], [8.685, 2.848, 19.593], [5.587, 9.007, 23.881], [8.299, 6.221, 15.666], [0.306, 6.402, 19.703], [9.524, 8.086, 20.069], [3.838, 2.61, 23.447], [1.494, 10.326, 16.002], [3.773, 1.213, 19.725], [7.471, 9.077, 18.595], [7.591, 6.524, 18.139], [3.84, 4.079, 22.056], [7.339, 4.078, 22.065], [5.524, 3.739, 18.723], [2.096, 6.566, 23.829], [5.597, 0.008, 20.137], [0.336, 4.082, 22.068], [7.336, 2.605, 23.452], [2.034, 0.027, 20.28], [5.565, 2.482, 20.221], [9.086, 6.565, 23.836], [3.956, 6.504, 19.622], [0.091, 2.291, 19.9], [3.928, 7.604, 17.912], [4.231, 6.117, 15.077], [3.932, 4.95, 18.266], [2.09, 3.758, 23.877], [7.341, 1.353, 21.865], [5.397, 8.984, 18.198], [3.845, 6.607, 21.871], [0.329, 1.356, 21.87], [2.291, 2.825, 16.161], [5.59, 5.196, 22.353], [0.334, 9.328, 22.071], [7.34, 6.606, 21.874], [5.555, 7.837, 19.865], [3.835, 9.327, 22.064], [9.085, 3.757, 23.885], [6.759, 2.378, 15.963], [2.296, 3.812, 17.956], [3.838, 7.858, 23.458], [0.306, 9.615, 19.476], [0.336, 7.861, 23.464], [9.087, 5.198, 22.361], [4.013, 2.458, 18.052], [5.588, 1.314, 23.817], [7.337, 7.858, 23.461], [3.836, 1.352, 21.865], [9.181, 0.306, 20.268], [7.339, 9.325, 22.067], [5.588, 6.563, 23.83], [8.508, 8.078, 16.912], [0.335, 2.61, 23.455], [5.224, 3.577, 15.168], [5.588, 10.441, 22.348], [0.339, 6.608, 21.879], [9.085, 9.009, 23.889], [2.085, 10.445, 22.354], [5.584, 3.755, 23.878], [7.617, 7.355, 19.908], [10.144, 6.538, 17.735], [1.51, 7.963, 19.13], [6.368, 8.214, 16.328], [2.085, 1.318, 23.822], [9.085, 10.445, 22.355], [7.289, 1.243, 19.74], [2.09, 5.198, 22.355], [10.167, 9.188, 17.638], [9.083, 1.314, 23.828], [8.986, 5.566, 20.209], [5.558, 5.268, 20.163], [0.316, 1.058, 18.399], [2.078, 7.818, 14.502], [3.467, 0.84, 16.286], [6.984, 1.462, 13.987], [0.489, 1.111, 11.994], [6.731, 1.988, 18.009], [1.543, 7.623, 16.643], [7.123, 3.474, 12.257], [0.348, 4.077, 18.674], [3.212, 4.368, 14.766], [7.873, 8.583, 13.497], [6.718, 4.294, 17.102], [9.559, 7.659, 13.412], [10.128, 0.572, 16.288], [6.377, 9.784, 14.681], [8.322, 10.062, 15.968], [2.131, 5.556, 20.204], [8.801, 2.708, 16.244], [8.877, 4.592, 17.674], [5.657, 0.73, 16.119], [6.262, 5.966, 15.392], [1.918, 5.463, 16.569], [3.876, 10.344, 18.18]]}, "structure_after_r2SCAN": {"cell_angstrom": [10.5, 10.5, 29.0], "elements": "O Si O Si O O Si Si O Si O Si O O O O Si O O O O Si Si O O O Si O O O O O Si O O O O Si O O O O Si O O Si Si Si O O O Si O O Si O O O O O O Si Si O O O O O Si Si Si Si O O O O O Hf O Hf O Hf O O O O Hf O O O Hf O O O Hf Hf O O O O O Hf O O O Hf O O O O O Hf Hf Hf Hf Hf Hf O O Hf O O O O Hf Hf O Hf O O Hf O Hf O O O O Hf Hf Hf O O O O O O Eu O O O Ce O O Ce O O Ce Ce Eu O O O Ce O Ce O O", "tags": "11000111100000111010100001100110101010001001010000001100100111111111110012121112111122121221121111122122122212211212212221221212222211112212121111111111111111111111111", "positions_angstrom": [[0.113, 9.051, 11.901], [7.037, 1.913, 12.376], [5.775, 4.204, 5.372], [0.482, 7.724, 6.015], [7.397, 4.171, 7.382], [2.744, 3.881, 9.876], [5.824, 0.821, 9.973], [3.098, 8.95, 13.71], [6.534, 5.861, 13.018], [7.151, 4.893, 5.935], [1.87, 5.605, 8.251], [2.647, 4.184, 8.261], [4.549, 8.046, 6.273], [10.038, 4.964, 7.247], [6.582, 2.169, 9.358], [6.916, 5.258, 10.319], [6.456, 6.637, 9.616], [0.224, 9.252, 5.471], [7.751, 7.593, 9.378], [6.677, 8.81, 7.386], [5.819, 1.152, 11.576], [1.114, 0.074, 5.924], [10.056, 5.0, 5.616], [2.691, 8.866, 8.176], [0.391, 0.531, 7.292], [1.094, 5.166, 11.685], [2.636, 4.614, 11.352], [0.072, 7.45, 7.591], [1.223, 1.496, 5.142], [10.089, 5.795, 9.695], [2.423, 10.051, 12.718], [8.544, 4.627, 5.111], [3.094, 9.656, 9.55], [0.797, 4.043, 5.135], [2.992, 3.691, 12.597], [3.434, 2.932, 5.426], [6.846, 10.095, 9.734], [5.918, 7.465, 6.904], [4.088, 4.281, 7.526], [10.306, 6.548, 5.133], [10.071, 8.21, 15.206], [8.363, 1.619, 7.477], [0.286, 5.98, 8.271], [9.873, 3.353, 10.841], [2.669, 10.062, 5.977], [7.296, 5.05, 11.907], [9.507, 0.617, 8.099], [7.537, 9.067, 8.732], [5.611, 6.534, 8.196], [2.092, 7.518, 5.963], [8.942, 9.605, 8.204], [4.738, 3.371, 6.329], [8.436, 1.333, 11.823], [9.809, 1.147, 9.576], [7.131, 2.637, 7.866], [1.788, 3.089, 7.389], [8.939, 5.465, 12.013], [5.706, 2.26, 7.1], [6.842, 6.506, 5.967], [4.306, 8.136, 12.888], [4.361, 0.238, 9.478], [9.782, 1.754, 11.046], [4.196, 7.428, 11.429], [5.632, 7.433, 10.734], [3.552, 5.956, 11.388], [3.317, 8.417, 10.54], [3.97, 9.79, 14.768], [1.802, 10.386, 10.166], [1.194, 10.226, 11.682], [10.141, 4.91, 11.038], [1.808, 2.898, 5.751], [3.081, 8.616, 6.611], [1.969, 2.882, 19.555], [1.93, 9.24, 23.593], [8.531, 3.084, 19.337], [5.43, 9.238, 23.589], [8.298, 6.382, 15.413], [0.118, 6.593, 19.431], [9.34, 8.279, 19.768], [3.68, 2.84, 23.155], [1.406, 10.525, 15.724], [3.619, 1.475, 19.485], [7.356, 9.218, 18.279], [7.417, 6.624, 17.846], [3.683, 4.31, 21.764], [7.182, 4.308, 21.773], [5.375, 4.028, 18.485], [1.938, 6.797, 23.538], [5.482, 0.278, 19.84], [0.179, 4.312, 21.777], [7.179, 2.836, 23.16], [1.862, 0.256, 20.014], [5.408, 2.777, 19.988], [8.929, 6.796, 23.545], [3.815, 6.826, 19.325], [-0.064, 2.502, 19.646], [3.768, 7.935, 17.601], [4.192, 5.993, 14.859], [3.833, 5.267, 18.015], [1.933, 3.988, 23.585], [7.184, 1.583, 21.574], [5.286, 9.326, 17.839], [3.688, 6.838, 21.579], [0.172, 1.586, 21.579], [1.941, 3.086, 16.131], [5.432, 5.427, 22.061], [0.177, 9.558, 21.78], [7.183, 6.836, 21.583], [5.41, 8.115, 19.511], [3.678, 9.558, 21.773], [8.928, 3.987, 23.593], [6.514, 2.417, 15.839], [2.148, 4.151, 17.91], [3.681, 8.089, 23.166], [0.146, 9.814, 19.255], [0.18, 8.091, 23.173], [8.93, 5.428, 22.069], [3.832, 2.785, 17.902], [5.431, 1.544, 23.525], [7.18, 8.088, 23.169], [3.679, 1.583, 21.574], [9.002, 0.521, 19.993], [7.182, 9.555, 21.775], [5.431, 6.794, 23.539], [8.469, 8.234, 16.697], [0.178, 2.84, 23.163], [4.643, 3.008, 15.163], [5.431, 10.672, 22.056], [0.182, 6.839, 21.588], [8.928, 9.239, 23.597], [1.928, 10.675, 22.062], [5.427, 3.986, 23.586], [7.419, 7.524, 19.607], [9.963, 6.773, 17.497], [1.373, 8.165, 18.919], [6.291, 8.329, 16.086], [1.928, 1.548, 23.53], [8.928, 10.675, 22.063], [7.143, 1.525, 19.536], [1.933, 5.428, 22.063], [10.084, 9.405, 17.396], [8.926, 1.545, 23.536], [8.815, 5.779, 19.942], [5.438, 5.573, 19.892], [0.143, 1.259, 18.161], [2.053, 7.882, 14.302], [3.391, 1.148, 16.049], [6.875, 1.552, 13.933], [0.502, 1.193, 11.939], [6.556, 2.312, 17.837], [1.491, 7.894, 16.49], [7.081, 3.489, 12.166], [0.153, 4.32, 18.466], [2.944, 4.408, 14.694], [7.714, 8.479, 13.311], [6.441, 4.459, 16.662], [9.523, 7.741, 13.285], [10.03, 0.773, 16.061], [6.276, 9.85, 14.409], [8.29, 10.122, 15.654], [1.991, 5.74, 19.847], [8.576, 2.891, 16.053], [8.706, 4.726, 17.388], [5.695, 0.586, 16.236], [6.217, 6.259, 15.202], [1.778, 5.744, 16.468], [3.69, 10.621, 17.986]]}, "run_times": ["melt and quench of 2 cells with the learned potential PET-MAD, 64 runs (167 atoms): 2,068 to 5,262 s each on 4 vCPUs (AMD EPYC, Intel Xeon).", "r²SCAN relaxation in VASP, 128 runs (167 atoms): 1,281 to 13,931 s each on 16 vCPUs (AMD EPYC, Intel Xeon).", "HSE06 single point in VASP, 4 runs (167 atoms): 1,666 to 3,541 s each on 16 vCPUs (AMD EPYC, Intel Xeon)."]}